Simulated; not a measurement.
{"formula": "Ge8Te7Se", "space_group": "R3m", "property": "point defect", "of": {"defect": "Se vacancy"}, "method": {"name": "DD-RSH-CAM supercell at one k-point, with the atoms held where r²SCAN+rVV10 left them after a search in PBEsol, and corrected for its size", "program": "VASP 6.6.1, with our DFT code for the band gap and the permittivities, and pydefect 0.10.1 for the correction", "known_error": "Seven anion vacancies' levels were 0.2 eV from measured ones on average."}, "notes": ["Those differ slightly, which adds to the error of any difference between the runs, and can by itself fail a check.", "Charges from +2 to 0 were calculated, in a supercell of 64 atoms whose images lie 12.0 Å apart. There, at one mean-value k-point, away from Γ, VASP relaxed seven defect structures with PBEsol, and then, with r²SCAN+rVV10, the best at each charge that the defect held. A relaxation stops, often at its first step in the second functional, once it is predicted to gain under 4 meV more in the first or 8 meV in the second, and that gain is counted. One that runs out of steps may have up to 50 meV left. The size correction (after Kumagai and Oba) uses a static permittivity of 32 to 88 by axis, from our DFT code's perturbation theory with r²SCAN. That functional gives this crystal a direct gap of only 0.50 eV, so the permittivity is a rough one, from a coarse k-mesh that avoids the points of high symmetry."], "caution": "Some of these results are doubtful; see the notes after them.", "values": {"host_band_gap_eV": 0.46, "stable_charges": null, "transition_levels": null}, "structure": {"cell": {"a": 8.284, "c": 21.624}, "sites": [["Ge", "3a", 0, 0, 0], ["Ge", "3a", 0, 0, 0.4993], ["Ge", "9b", 0.1585, 0.8415, 0.8318], ["Ge", "9b", 0.1654, 0.8346, 0.334], ["Te", "3a", 0, 0, 0.2663], ["Te", "9b", 0.1665, 0.8335, 0.0991], ["Te", "9b", 0.1666, 0.8334, 0.5991], ["Se", "3a", 0, 0, 0.7716]], "relaxed_in": "r²SCAN+rVV10", "starting_structure": "an ordered model of a disordered alloy, made by putting other elements into a structure from the Materials Project or the Crystallography Open Database and relaxing it with the learned potential PET-OMat"}, "ground_state": {"method": "r²SCAN+rVV10", "program": "our DFT code", "energy_above_hull_meV_per_atom": 37, "magnetic_order": "none"}, "notes_on_the_results": {"notes": ["VASP then ran DD-RSH-CAM on three of the defect's structures and on the perfect cell, with the atoms held. Those are the states that were stable in r²SCAN or might become so, and the hybrid hasn't tested any other charge. The valence-band top is the perfect cell's highest level, moved by r²SCAN's step from its k-point to the true top, and the gap of 0.5 eV is DD-RSH-CAM's by our DFT code. These values leave out spin–orbit coupling, which narrows the ground state's gap by 0.08 eV. DD-RSH-CAM's share of exact exchange falls from 100% at short range to 3% at long range, which is the inverse of the crystal's electronic permittivity, and is half way between at 0.4 Å.", "The study in r²SCAN has these doubts. A separate search, for the crystal's doping limits, found this defect lower, with a formation energy at the valence-band top of 1.50 eV at a charge of −2 and 2.02 eV at −3. So which charges are stable isn't settled, nor is any level or energy that this undercuts. The hybrid ran only on its structures, so a level beside a charge of −2 and −3 isn't settled here either.", "The defect seems to be neutral at every Fermi level, with no level found in the gap. No positive state was found to be stable in the gap (though the crossing (+2/0) lies only 0.01 eV inside the valence band). No negative state was found to be stable in the gap.", "Counting from the valence-band top, the study from r²SCAN+rVV10's energies, in HSE06's gap of 0.6 eV, has no level in the gap.", "At a charge of 0, its 3 nearest Ge (at first 2.62 Å away) move by up to 0.1 Å outwards and 0.6 Å inwards.", "No run was made at a negative charge, since the search stops where PBEsol shows no level of the defect's own for more electrons, so such a state isn't ruled out. Not every starting structure settled in the search for a distortion that traps an electron at a charge of +2, so a lower state at a charge of +1 may have been missed.", "The remaining notes are on the crystal's structure and ground state.", "In r²SCAN+rVV10, a gap as narrow as this crystal's is often half the real one, or less."]}, "run_times": {"this_property": ["Our DFT code, r²SCAN DFPT permittivity and Born charges with their ground state (16 atoms, 98 k-points, 9×9×9 k-mesh for the density and further k-points of its own for the field's response): 27 s on one H100 GPU.", "Our DFT code, RPA@r²SCAN dielectric matrix at one q-point with its ground state (16 atoms, 1 k-point, 1,787 empty bands, 150 eV screening cutoff): 36 s on 16 vCPUs (AMD EPYC).", "Our DFT code, DD-RSH-CAM single point (16 atoms, 50 k-points): 3.1 min on 16 vCPUs (AMD EPYC).", "Our DFT code, DD-RSH-CAM's screened stand-in single point with band energies (16 atoms, 50 k-points, bands at 3 k-points): 3.9 min on 16 vCPUs (AMD EPYC).", "Our DFT code, r²SCAN single point (16 atoms, 3×3×3 k-mesh): 13 s on 4 vCPUs (Intel Xeon 6975P-C).", "Our DFT code, r²SCAN single point (16 atoms, 98 k-points): 8 s on 16 vCPUs (AMD EPYC).", "Our DFT code, r²SCAN single point with band energies (16 atoms, 4×4×4 k-mesh, bands at 51 k-points): 17 s on 16 vCPUs (AMD EPYC).", "Our DFT code, r²SCAN single point with band energies, 4 runs (16 atoms, 4×4×4 k-mesh): from 19 s (bands at 4 k-points) to 55 s (bands at 25 k-points) on 4 vCPUs (Intel Xeon), summing to 2.6 min.", "Our DFT code, HSE06 single point with band energies (16 atoms, 50 k-points, bands at 3 k-points): 10 min on 16 vCPUs (Intel Xeon).", "Our DFT code, r²SCAN DFPT permittivity and Born charges with their ground state (16 atoms, 25 k-points): 45 min on 4 vCPUs (Intel Xeon Platinum 8488C).", "Our DFT code, r²SCAN DFPT Γ-point phonons with their ground state (16 atoms, 25 k-points): 39 min on 16 vCPUs (Intel Xeon).", "pydefect, finite-size charge corrections, 8 runs: 2 to 3 s each on 4 vCPUs, summing to 21 s.", "Its runs, timed or not, include those on the perfect crystal, and the semilocal search for the defect's structures."]}}